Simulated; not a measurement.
{"formula": "ScPdAu6", "space_group": "C2/m", "property": "orbital make-up of the electronic states", "method": {"name": "r²SCAN, with Löwdin's projections of the states", "program": "our DFT code", "known_error": "In our tests on 61 crystals, our DFT code and VASP agreed within 0.05 eV on a centre and 1 point on a share nine times in ten, but another choice of orbitals often changes a share by 10 to 60% of itself, and typically moves a centre by 0.1 eV, or by 0.3 for an early metal's d and 0.7 for a metal's p."}, "notes": ["Our DFT code projects the states on free atoms' orbitals, made orthogonal by Löwdin's method, and our own script averages over energy, so counts and shares are approximate.", "A shell's centre is the mean energy of the middle 80% of its filled states, over all its element's atoms, and its marks are the means around their 10% and 90% points. Its count includes its share of the bonds, so a formally empty shell has one too.", "Energies are from the Fermi level, and states are counted down to −12 eV, or −17 for Sc 3d. A shell may have gaps between its marks, so its centre is a mean and needn't be a level. Weight in a distant band can pull a mark far out, and the centre too.", "Densities of states are of both spins, and are converged to about 5%, except beside narrow peaks and in dips. Those at the Fermi level are averaged over about 0.1 eV, so beside a steep edge they take in its tail.", "The d shell of Sc is wide enough to take in part of the neighbours' states, so its weight in the filled states and at the Fermi level can be too high.", "These states are calculated without spin–orbit coupling, which would split Au 5d."], "caution": "Some of these results are doubtful; see the notes after them.", "values": {"filled_shells": {"Sc 3d": {"electrons_per_atom": 1.8, "centre_eV": -3.11, "lower_mark_eV": -6.5, "upper_mark_eV": -0.3}, "Pd 4d": {"electrons_per_atom": 9.5, "centre_eV": -2.12, "lower_mark_eV": -4.9, "upper_mark_eV": -1.0}, "Au 5d": {"electrons_per_atom": 9.7, "centre_eV": -4.57, "lower_mark_eV": -6.3, "upper_mark_eV": -2.5}}, "states_at_the_fermi_level_per_eV_per_atom": 0.37, "mean_states_per_eV_per_atom_in_ranges_from_the_fermi_level": {"−1.5 to 0 eV": 0.6, "−0.3 to 0 eV": 0.41, "0 to 0.3 eV": 0.35, "0 to 1.5 eV": 0.38}, "shares_at_the_fermi_level_percent": {"Sc 3d": 24, "Au 5d": 20, "Pd 4d": 10, "the rest": 46}, "states_at_the_fermi_level_per_eV_per_atom_of_its_element": {"Sc 3d": 0.72, "Pd 4d": 0.29, "Au 5d": 0.098}}, "structure": {"cell": {"a": 9.113, "b": 4.123, "c": 8.331, "beta": 117.48}, "sites": [["Sc", "2a", 0, 0, 0], ["Pd", "2c", 0, 0, 0.5], ["Au", "4i", 0.2467, 0, 0.3754], ["Au", "4i", 0.2498, 0, 0.8723], ["Au", "4i", 0.4987, 0, 0.2503]], "relaxed_in": "r²SCAN", "starting_structure": "a calculated one from the Alexandria database"}, "ground_state": {"method": "r²SCAN", "program": "our DFT code", "energy_above_hull_meV_per_atom": 30, "magnetic_order": "none"}, "notes_on_the_results": {"notes": ["Within 1.5 eV of the Fermi level the density of states, per eV and atom and averaged over about 0.1 eV, is highest (1.36) at the lower end of that range. Within 1.5 eV of the Fermi level it is lowest (0.35) at +0.15 eV.", "The rest of the states lies in shells that aren't named, such as most elements' outer s, or in no orbital, as between the atoms. At the Fermi level it is so large that the named shells are a poor description. Most metals' empty p shells aren't projected on, so their neighbours' counts and shares take in part of that weight."]}, "run_times": {"this_property": ["Our DFT code, r²SCAN single point with density of states (8 atoms, 10×10×10 k-mesh, 18×18×18 k-mesh for the density of states): 76 s on 16 vCPUs (AMD EPYC)."]}}